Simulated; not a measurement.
{"material": "amorphous SiO₂/largely crystalline HfO₂ with an oxide layer of 75% B and 25% Sn", "family": "dipole layers between amorphous silica and largely crystalline hafnia", "design": {"dopant": "Sn", "codopant": "B", "share": 75}, "added_cations_1e14_per_cm2": {"B": 5.44, "Sn": 1.81}, "method": "Learned potentials made this structure. NEP89 quenched the two films, and PET-MAD relaxed them, and then, with every mass set to 25 u, melted the middle of the stack at 5000 K, held it at 3200 K for 4.5 ps, cooled it to 1400 K in 9 ps and then to 100 K, and relaxed it. r²SCAN at 500 eV (PAW, Γ point, dipole correction) then relaxed it for up to 12 steps, towards 0.12 eV/Å. Atoms tagged 0 stayed where the potentials put them, and those tagged 2 moved as one body. The undoped stacks' and crystalline oxides' values were calculated beforehand in the DFT code, with the same PAW files. A threshold shift is the vacuum step of a blank, which is the same stack with a layer of HfO₂, less this stack's.", "check_against_measurements": "This method missed its check: for six elements, differences between mean shifts were 0.32 V off, where 0.25 was allowed and predicting no change gives 0.44. That supports a large change's direction, and not its size. The other quantities are unchecked. No measured shift was compared for B. No measured shift was compared for Sn.", "limits": "There is no silicon channel, gate metal or fixed charge, and the layer was put at the interface by hand. The potentials have no explicit long-range electrostatics. PET-MAD's energies favour large dipoles more than r²SCAN's do, so it probably exaggerates differences between layers. The slab's free faces can set its gap. The melt's height is fixed by an assumed volume for each oxide, which the added thickness mostly repeats.", "note": "This is one small glass. Its step scatters from glass to glass by 0.6 to 1.2 V, depending on the layer, so only the mean of many is a prediction. A state's shares are as the DFT code divides it among the atoms, and another division would give other shares.", "zero_of_the_shifts": "The blank only adds HfO₂ to HfO₂, which should shift nothing, yet its vacuum step lies 0.26 ± 0.05 V from that of the stack with no layer, for an unknown cause. So the zero of these shifts is unsure by about that much, and those from the blank were mostly more negative than the measured ones. This layer's mean shift is negative from the blank and positive from the stack with no layer, so the calculation doesn't show which way it moves a threshold.", "threshold_shift_of_all_cells_V": {"mean": -0.013, "standard_error": 0.08, "cells": 111, "mean_from_the_stack_with_no_layer": 0.24}, "r2SCAN": {"vacuum_step_hafnia_less_silica_eV": -1.77, "slab_gap_eV": 3.655, "highest_filled_state_shares": {"O": 0.94, "Si": 0.0, "Hf": 0.05, "Sn": 0.0, "B": 0.01}, "lowest_empty_state_shares": {"O": 0.55, "Si": 0.02, "Hf": 0.04, "Sn": 0.36, "B": 0.04}, "threshold_shift_V": 0.347, "largest_force_left_eV_per_angstrom": 1.038, "dopants": {"B": {"effective_coordination_number": 2.95, "oxygen_bond_angstrom": 1.374, "share_of_its_oxygens_on_Si": 0.18, "share_of_its_oxygens_on_Hf": 0.71}, "Sn": {"effective_coordination_number": 4.67, "oxygen_bond_angstrom": 1.995, "share_of_its_oxygens_on_Si": 0.1, "share_of_its_oxygens_on_Hf": 0.7}}, "Si_O_Si_bridges": 45, "oxygens_on_one_Si": 6, "O_O_bonds": 0}, "structure_from_the_learned_potentials": {"cell_angstrom": [10.5, 10.5, 29.0], "elements": "O O Si O O O O O O Si Si O Si Si Si O O O Si O O O Si O O O Si Si O O Si O O O Si O Si O O Si O O O O O Si O Si O Si Si O O Si Si Si O O O O O Si O O O O Si Si O O O O Hf Hf O Hf O O Hf O Hf O O Hf Hf O Hf O Hf O O O O O O Hf O O O O O Hf O Hf O O Hf Hf O O Hf O O O O O O O O O Hf O O O O Hf O O Hf Hf Hf O O Hf O Hf Hf O O O O O Hf O O O O Sn B O O O O B Sn O O B O B O O B B O", "tags": "100001000111110101000100000111101001000111011101100111001001000100101010111212121111222121222211111122111121212122212122121122121111222222221122111111111111111111111", "positions_angstrom": [[5.26, 4.342, 10.284], [2.27, 1.735, 8.505], [4.449, 5.534, 6.307], [8.019, 7.15, 5.315], [8.524, 3.012, 6.539], [10.255, 5.324, 10.51], [5.318, 6.712, 5.566], [0.569, 9.319, 8.755], [6.514, 10.289, 7.805], [2.772, 0.72, 9.703], [2.469, 7.853, 11.992], [5.784, 8.651, 9.815], [0.632, 1.385, 11.762], [2.627, 2.503, 13.774], [6.81, 8.898, 8.622], [9.761, 0.611, 12.183], [5.598, 1.404, 5.942], [8.33, 9.045, 9.242], [6.651, 0.181, 6.207], [6.735, 7.722, 7.512], [9.37, 0.597, 7.958], [3.838, 2.563, 12.678], [8.494, 4.187, 7.652], [1.124, 5.967, 8.43], [9.398, 8.479, 7.006], [2.342, 7.92, 7.284], [1.857, 1.486, 6.917], [9.777, 3.777, 10.285], [4.079, 1.055, 10.567], [2.196, 6.605, 13.004], [7.391, 2.894, 12.111], [7.057, 4.287, 8.352], [4.286, 5.214, 12.598], [2.818, 5.676, 6.213], [5.484, 4.293, 8.697], [2.128, 4.061, 13.65], [4.62, 2.615, 6.44], [8.17, 0.663, 5.77], [8.886, 5.684, 7.236], [5.635, 8.054, 11.309], [1.96, 9.134, 12.834], [6.171, 6.524, 11.342], [1.88, 10.378, 6.685], [4.038, 8.076, 11.64], [0.338, 2.775, 10.977], [1.208, 5.957, 10.094], [4.791, 5.529, 7.902], [2.684, 5.127, 12.549], [4.908, 0.379, 13.188], [1.972, 9.331, 7.918], [1.638, 6.504, 6.964], [8.359, 3.418, 10.94], [1.408, 1.611, 13.169], [5.599, 5.069, 11.706], [9.27, 1.555, 6.635], [6.573, 7.714, 5.893], [1.592, 7.463, 10.643], [0.367, 1.914, 6.358], [4.869, 4.063, 5.707], [6.251, 1.914, 11.524], [4.868, 2.918, 8.041], [9.285, 6.987, 6.353], [3.149, 9.836, 8.91], [6.647, 4.233, 12.621], [9.59, 3.572, 8.68], [6.321, 9.27, 5.42], [4.777, 1.431, 11.98], [9.541, 9.507, 8.262], [1.545, 0.529, 10.749], [3.066, 2.214, 6.12], [2.25, 4.994, 10.948], [0.346, 6.641, 5.962], [6.703, 1.804, 17.939], [4.551, 10.088, 19.273], [8.322, 8.659, 16.082], [3.101, 0.817, 22.148], [2.874, 8.702, 19.319], [8.35, 9.908, 21.669], [1.264, 9.927, 19.489], [6.599, 7.503, 23.683], [10.164, 1.959, 18.099], [3.002, 7.653, 16.59], [9.833, 5.802, 19.866], [2.905, 2.291, 17.392], [10.1, 6.064, 22.159], [3.096, 4.69, 23.633], [8.354, 3.4, 23.256], [6.582, 5.997, 19.842], [4.852, 8.651, 23.254], [1.523, 0.892, 18.081], [1.352, 7.18, 21.867], [4.849, 1.935, 21.863], [4.851, 7.182, 21.865], [3.098, 9.941, 23.616], [1.401, 6.233, 18.353], [9.823, 10.062, 16.0], [5.785, 3.715, 17.619], [10.161, 8.572, 19.96], [8.563, 10.348, 14.112], [3.024, 0.521, 20.128], [10.099, 7.502, 23.682], [3.1, 6.064, 22.16], [10.066, 0.658, 19.944], [1.425, 4.484, 19.454], [0.647, 9.313, 14.792], [7.751, 7.929, 19.012], [6.6, 6.067, 22.156], [5.002, 4.359, 19.595], [10.104, 2.25, 23.676], [3.716, 3.92, 16.417], [8.35, 8.654, 23.254], [6.248, 1.247, 16.125], [8.355, 4.659, 21.676], [1.354, 1.934, 21.857], [1.346, 9.906, 21.669], [1.165, 3.399, 17.729], [6.603, 9.946, 23.626], [3.26, 5.792, 20.064], [4.856, 9.907, 21.67], [10.105, 4.692, 23.634], [8.47, 9.784, 19.559], [3.1, 2.247, 23.683], [6.558, 0.252, 19.735], [9.132, 6.544, 16.818], [4.846, 4.656, 21.677], [4.85, 3.4, 23.258], [6.648, 3.237, 19.948], [6.601, 4.693, 23.628], [10.131, 7.227, 18.402], [4.839, 0.246, 15.164], [8.438, 4.23, 19.637], [10.21, 3.308, 19.823], [8.349, 7.183, 21.865], [10.102, 0.815, 22.15], [6.6, 2.253, 23.679], [1.351, 8.65, 23.254], [6.6, 0.817, 22.151], [3.103, 7.5, 23.685], [10.1, 9.944, 23.624], [8.352, 1.934, 21.863], [8.401, 3.097, 17.972], [8.452, 0.462, 17.92], [1.353, 3.399, 23.255], [1.351, 4.655, 21.674], [2.993, 9.4, 14.982], [10.162, 1.452, 16.184], [5.716, 9.021, 15.108], [3.356, 7.018, 18.424], [1.833, 9.26, 14.19], [8.182, 2.045, 13.252], [4.654, 1.392, 18.278], [6.639, 8.87, 12.269], [3.222, 3.412, 19.212], [6.542, 7.314, 19.254], [7.318, 8.679, 14.098], [8.12, 6.907, 14.604], [0.189, 9.096, 17.632], [8.537, 7.29, 15.849], [3.953, 9.844, 17.044], [3.28, 8.911, 16.28], [4.669, 5.606, 17.85], [5.35, 7.968, 19.036], [4.725, 4.421, 17.093], [8.832, 0.838, 13.168], [3.072, 1.785, 15.206]]}, "structure_after_r2SCAN": {"cell_angstrom": [10.5, 10.5, 29.0], "elements": "O O Si O O O O O O Si Si O Si Si Si O O O Si O O O Si O O O Si Si O O Si O O O Si O Si O O Si O O O O O Si O Si O Si Si O O Si Si Si O O O O O Si O O O O Si Si O O O O Hf Hf O Hf O O Hf O Hf O O Hf Hf O Hf O Hf O O O O O O Hf O O O O O Hf O Hf O O Hf Hf O O Hf O O O O O O O O O Hf O O O O Hf O O Hf Hf Hf O O Hf O Hf Hf O O O O O Hf O O O O Sn B O O O O B Sn O O B O B O O B B O", "tags": "100001000111110101000100000111101001000111011101100111001001000100101010111212121111222121222211111122111121212122212122121122121111222222221122111111111111111111111", "positions_angstrom": [[5.209, 4.374, 10.277], [2.27, 1.735, 8.505], [4.449, 5.534, 6.307], [8.019, 7.15, 5.315], [8.524, 3.012, 6.539], [10.251, 5.401, 10.504], [5.318, 6.712, 5.566], [0.569, 9.319, 8.755], [6.514, 10.289, 7.805], [2.753, 0.718, 9.681], [2.385, 7.97, 11.886], [5.785, 8.699, 9.826], [0.582, 1.428, 11.663], [2.564, 2.688, 13.549], [6.81, 8.898, 8.622], [9.707, 0.666, 12.103], [5.598, 1.404, 5.942], [8.33, 9.04, 9.243], [6.651, 0.181, 6.207], [6.735, 7.722, 7.512], [9.37, 0.597, 7.958], [3.809, 2.698, 12.495], [8.494, 4.187, 7.652], [1.124, 5.967, 8.43], [9.398, 8.479, 7.006], [2.342, 7.92, 7.284], [1.857, 1.486, 6.917], [9.766, 3.864, 10.266], [4.055, 1.025, 10.549], [2.107, 6.744, 12.916], [7.334, 2.989, 12.017], [7.057, 4.287, 8.352], [4.228, 5.346, 12.598], [2.818, 5.676, 6.213], [5.484, 4.293, 8.697], [1.975, 4.186, 13.427], [4.62, 2.615, 6.44], [8.17, 0.663, 5.77], [8.886, 5.684, 7.236], [5.564, 8.079, 11.293], [1.781, 9.269, 12.597], [6.116, 6.559, 11.293], [1.88, 10.378, 6.685], [3.973, 8.156, 11.602], [0.306, 2.841, 10.94], [1.19, 6.03, 10.051], [4.791, 5.529, 7.902], [2.632, 5.288, 12.456], [5.036, 0.596, 13.13], [1.972, 9.331, 7.918], [1.638, 6.504, 6.964], [8.341, 3.611, 10.946], [1.423, 1.669, 13.027], [5.525, 5.12, 11.689], [9.27, 1.555, 6.635], [6.573, 7.714, 5.893], [1.55, 7.547, 10.54], [0.367, 1.914, 6.358], [4.869, 4.063, 5.707], [6.234, 2.039, 11.315], [4.868, 2.918, 8.041], [9.285, 6.987, 6.353], [3.149, 9.836, 8.91], [6.544, 4.263, 12.618], [9.59, 3.572, 8.68], [6.321, 9.27, 5.42], [4.793, 1.553, 11.869], [9.541, 9.507, 8.262], [1.472, 0.562, 10.656], [3.066, 2.214, 6.12], [2.283, 5.107, 10.854], [0.346, 6.641, 5.962], [6.407, 2.604, 17.556], [4.235, 10.832, 18.889], [8.715, 8.628, 16.212], [2.76, 1.641, 21.694], [2.562, 9.454, 19.009], [8.009, 10.733, 21.215], [0.972, 10.722, 19.076], [6.258, 8.328, 23.228], [9.859, 2.72, 17.632], [2.678, 8.29, 16.173], [9.629, 6.63, 19.555], [2.612, 3.059, 17.043], [9.759, 6.889, 21.705], [2.755, 5.515, 23.179], [8.013, 4.224, 22.801], [6.222, 6.809, 19.41], [4.511, 9.476, 22.799], [1.227, 1.692, 17.694], [1.011, 8.005, 21.413], [4.508, 2.76, 21.408], [4.51, 8.007, 21.41], [2.757, 10.765, 23.162], [1.015, 7.02, 17.897], [9.748, 10.582, 15.76], [5.391, 4.453, 17.165], [9.78, 9.388, 19.51], [8.447, 10.401, 14.002], [2.723, 1.328, 19.676], [9.758, 8.327, 23.228], [2.76, 6.888, 21.705], [9.735, 1.474, 19.48], [1.036, 5.292, 19.009], [0.61, 9.921, 14.543], [7.372, 8.754, 18.642], [6.259, 6.891, 21.702], [4.666, 5.151, 19.15], [9.763, 3.075, 23.222], [3.314, 4.684, 15.972], [8.01, 9.479, 22.8], [6.124, 2.055, 15.72], [8.014, 5.483, 21.222], [1.014, 2.759, 21.403], [1.005, 10.731, 21.215], [0.837, 4.164, 17.283], [6.262, 10.771, 23.171], [2.898, 6.569, 19.622], [4.515, 10.732, 21.216], [9.764, 5.517, 23.179], [8.109, 10.593, 19.148], [2.76, 3.071, 23.228], [6.248, 1.1, 19.303], [8.362, 6.546, 17.228], [4.505, 5.481, 21.222], [4.509, 4.224, 22.803], [6.364, 4.096, 19.429], [6.26, 5.518, 23.173], [9.745, 8.035, 18.041], [4.785, 0.828, 15.083], [8.1, 5.186, 19.001], [9.824, 4.163, 19.29], [8.008, 8.008, 21.411], [9.761, 1.64, 21.695], [6.259, 3.078, 23.224], [1.01, 9.475, 22.799], [6.259, 1.642, 21.696], [2.762, 8.325, 23.231], [9.759, 10.769, 23.17], [8.011, 2.759, 21.408], [8.089, 3.781, 17.494], [8.217, 1.076, 17.419], [1.012, 4.224, 22.801], [1.01, 5.48, 21.22], [2.968, 9.94, 14.556], [9.996, 1.976, 15.752], [5.824, 9.657, 15.44], [2.989, 7.793, 18.03], [1.753, 9.721, 13.885], [8.077, 2.076, 13.129], [4.357, 2.079, 17.779], [6.506, 8.854, 12.345], [2.89, 4.18, 18.815], [6.176, 8.115, 18.844], [7.054, 8.922, 14.196], [7.357, 7.077, 14.996], [0.253, 9.756, 17.31], [8.102, 7.338, 16.124], [3.664, 10.43, 16.728], [3.058, 9.522, 15.891], [4.301, 6.365, 17.415], [4.984, 8.746, 18.62], [4.335, 5.181, 16.644], [8.732, 0.888, 13.027], [3.026, 2.215, 15.041]]}, "run_times": ["melt and quench of 2 cells with the learned potential PET-MAD, 64 runs (165 atoms): 3,891 to 7,274 s each on 4 vCPUs (AMD EPYC).", "r²SCAN relaxation, 127 runs (165 atoms): 132 to 909 s each on 16 vCPUs (AMD EPYC, Intel Xeon).", "HSE06 single point, 4 runs (165 atoms): 714 to 772 s each on 16 vCPUs (Intel Xeon)."]}